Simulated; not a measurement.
{"formula": "Tb3ONSe2", "space_group": "C2/m", "property": "point defect", "of": {"defect": "Se on N's site"}, "method": {"name": "r²SCAN supercell at one k-point, searched from several starting structures in PBEsol, relaxed in VASP, given its energies by single points in our DFT code, corrected for its size, and set against HSE06's band edges", "program": "VASP 6.6.1 for the supercells' structures, with our DFT code for their energies, our DFT code for the band edges and the permittivity, and pydefect 0.10.1 for the correction", "known_error": "This sort of defect wasn't checked systematically, but donors' levels deeper than 0.1 eV were 0.4 eV from measured ones on average, and anion vacancies' 0.6 eV; formation energies were 0.5 eV off for Schottky and Frenkel pairs, nearly all in halides, and a like calculation of neutral oxygen vacancies was 0.8 eV off. All those tests but the oxygen vacancies' had VASP's energies for the supercells, and not our DFT code's. The cells weren't relaxed again in our DFT code, which would usually change the energies only slightly."}, "notes": ["Charges from +1 to −1 were calculated, in a supercell of 56 atoms whose images lie 9.7 Å apart. There, at one mean-value k-point, away from Γ, VASP relaxed ten defect structures with PBEsol, and then, with r²SCAN, the best at each charge that the defect held. A relaxation stops, often at its first step in the second functional, once it is predicted to gain under 4 meV more in the first or 8 meV in the second, and that gain is counted. One that runs out of steps may have up to 50 meV left. The size correction (after Kumagai and Oba) uses a static permittivity of 13.0 to 16.6 by axis.", "Aligned by the mean electrostatic potential, HSE06's valence-band top lies 0.35 eV below r²SCAN's, and its conduction-band bottom 0.13 eV above r²SCAN's, whose gap is 2.45 eV with the supercell's settings. The 4f electrons of Tb are held in the core, so any band edge, level or trapping that they would bring is left out. Unless it is said below, a deep level stays put while those edges move, so its depth changes by that edge's shift.", "The remaining notes are on the crystal's structure and ground state.", "Tb is calculated as trivalent, with its 4f electrons held in the core, so their moment and levels are left out. Its PAW file is pslibrary's, regenerated with an added f projector that was set by agreement with VASP.", "Tb's filled 4f level can really lie above the anions' bands, and narrow the gap greatly.", "The gap in r²SCAN is usually too narrow, unless a real 4f level lies inside it."], "caution": "Some of these results are doubtful; see the notes after them.", "structure": {"cell": {"a": 15.548, "b": 3.914, "c": 9.753, "beta": 98.17}, "sites": [["Tb", "4i", 0.0476, 0, 0.2586], ["Tb", "4i", 0.1943, 0, 0.675], ["Tb", "4i", 0.3926, 0, 0.0555], ["O", "4i", 0.4627, 0, 0.8623], ["N", "4i", 0.0952, 0, 0.811], ["Se", "4i", 0.2141, 0, 0.1497], ["Se", "4i", 0.3702, 0, 0.5289]], "relaxed_in": "r²SCAN", "starting_structure": "a calculated one from the Materials Project"}, "values": {"host_band_gap_eV": 2.94, "stable_charges": [1, 0], "further_charges_may_be_stable": true, "transition_levels": [{"charges": "+1/0", "above_valence_band_eV": 2.88, "below_conduction_band_eV": 0.06, "kind": "shallow donor"}], "formation_energy_with_fermi_level_at_valence_band_top_eV": {"+1": -1.08, "0": 1.79}, "formation_energy_with_fermi_level_in_mid_gap_eV": 0.38, "growth_for_these_energies": {"favours_the_defect": "most", "chemical_potentials_from_elements_at_0_K_eV": {"Se": -2.55, "N": -2.32}, "in_equilibrium_with": ["solid Tb₄N₂Se₃ from the Materials Project", "solid Tb₅Se₆ from Alexandria", "solid Tb₃Se₄ (structure by analogy)"]}, "opposite_growth": {"chemical_potentials_from_elements_at_0_K_eV": {"Se": -1.88, "N": -1.03}, "in_equilibrium_with": ["N₂ gas at 1000 K and 1 bar", "solid Tb₄N₂Se₃ from the Materials Project", "solid TbN from the Materials Project"], "adds_to_formation_energy_eV": 0.62}}, "ground_state": {"method": "r²SCAN", "program": "our DFT code", "energy_above_hull_meV_per_atom": 2, "magnetic_order_without_4f_moments": "none"}, "notes_on_the_results": {"notes": ["The formation energies and levels are from single points in our DFT code with r²SCAN, at the same k-point, on the structures that VASP relaxed: the perfect cell's and the defect's at a charge of +1. The elements' energies are our DFT code's too, as the chemical potentials are. The structures, the spins, the orbitals that decide which states count and the band masses are VASP's. So are r²SCAN's own gap and band edges above. Our DFT code holds the 4f electrons of Tb in the core too, with an f projector that was set by agreement with VASP.", "The level (+1/0) is shallow: no deeper state of its electron was found by a search that began in PBEsol, and a hydrogen-like model with a calculated band mass of 0.97 free-electron masses binds it by roughly 0.059 eV.", "At a charge of +1, it has 4 Tb at 2.63 to 2.78 Å and 2 O at 3.12 Å, where N had 4 Tb at 2.17 to 2.34 Å and 2 O at 2.94 Å, and lies 0.4 Å off the site, and one Tb atom has moved 0.8 Å away from the defect's site.", "The competing phases have Tb only as trivalent, so a real phase with another valence could raise the defect's least cost. These energies put the crystal 2 meV per atom above its competing phases of other formulas, which is within the functional's error, so it is taken as level with them, which narrows the chemical potentials' range or fixes them.", "At a charge of −1 the extra electrons spread widely from each of the search's usual starting structures that settled in PBEsol, whose conduction band lies too low. So four distorted starting structures were relaxed again at a k-point where that band lies 0.32 eV higher. None gave a settled structure with those electrons localised in the gap. A DX centre isn't ruled out.", "N₂ and O₂ are taken as no richer than at 1000 K and 1 bar, and all else is at 0 K. With the Fermi level less than 1.08 eV above the valence-band top its energy is below zero, so it would form until it had pushed the Fermi level back. The supercell's shape and volume were held, and the strain around this Se reaches its images, so the formation energies may be too high or too low.", "Only the nearest neighbours are listed, so longer bonds may be left out. HSE06 often makes so wide a gap too narrow, by a few tenths of an eV or, in the widest, by over 2 eV, so levels may lie further from one edge or both than is given, and one just inside the true gap may be missed. The edges' error also passes into the formation energies of charged states, and of those with a shallow or localised carrier."]}, "run_times": {"this_property": ["Our DFT code, r²SCAN single point (14 atoms, 36 k-points): 11 s on 4 vCPUs (AMD EPYC).", "Our DFT code, HSE06 single point with band energies (14 atoms, 36 k-points, bands at 2 k-points): 2.6 min on 16 vCPUs (AMD EPYC).", "Our DFT code, r²SCAN single point with band energies (14 atoms, 81 k-points, bands at 4 k-points): 24 s on 4 vCPUs (AMD EPYC).", "Our DFT code, r²SCAN DFPT Γ-point phonons, permittivity and Born charges with their ground state (14 atoms, 60 k-points, 768-point k-mesh for the field's response in a reduced basis): 24 min on 16 vCPUs (AMD EPYC).", "pydefect, finite-size charge corrections, 9 runs: 2 s each on 4 vCPUs (Intel Xeon), summing to 18 s.", "Our DFT code, r²SCAN single point, 2 runs (56 atoms, 1 k-point): 14 s and 18 s (charged cell) on 16 vCPUs (Intel Xeon).", "Its runs, timed or not, include those on the perfect crystal, and any on an element, but not those behind its hull of competing phases."]}}